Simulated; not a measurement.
{"formula": "CrNbO4", "space_group": "C2/m", "property": "Bader charges", "method": {"name": "r²SCAN+U (U = 1 eV on Cr), with Bader's analysis of the density", "program": "our DFT code", "known_error": "In our tests on over 100 crystals, our DFT code's and VASP's mean charges of an element differed by 0.01 e in the median, and by about 0.3 e at most, in perchlorates, where our DFT code's match a calculation with all the electrons."}, "notes": ["Sites are numbered by element in the order of the structure's list, and are given only where an element's atoms differ by 0.05 e or more.", "A Bader charge is not an oxidation state: in a salt it's usually smaller, and in an alloy it also counts how the atoms share the space.", "Our own script averages the atoms' charges, and gives any maximum of the density on a bond between two like atoms of a non-metal or metalloid to those atoms.", "The remaining notes are on the crystal's structure and ground state.", "In our tests on oxides, the gap in r²SCAN with a U missed measured ones by 0.5 eV on average, and was about as often too wide as too narrow.", "r²SCAN+U can choose the wrong magnetic order, or give one to a crystal that really has none."], "caution": "The crystal's structure or ground state is in some doubt; see the notes after the results.", "structure": {"cell": {"a": 9.571, "b": 8.759, "c": 7.747, "beta": 113.84}, "sites": [["Cr", "4g", 0, 0.1824, 0], ["Cr", "4i", 0.1821, 0, 0.3417], ["Nb", "4h", 0, 0.2226, 0.5], ["Nb", "4i", 0.2233, 0, 0.8585], ["O", "4i", 0.1473, 0, 0.0693], ["O", "4i", 0.1536, 0, 0.58], ["O", "8j", 0.0025, 0.15, 0.2547], ["O", "8j", 0.1536, 0.3371, 0.0747], ["O", "8j", 0.1627, 0.3462, 0.5843]], "relaxed_in": "r²SCAN+U (U = 1 eV on Cr)", "starting_structure": "a calculated one from the Alexandria database"}, "values": {"mean_charges_e": {"Cr": 1.93, "Nb": 2.78, "O": -1.18}, "charges_of_unlike_sites_e": {"O1": -1.25, "O2": -1.29, "O3": -1.27, "O4": -1.09, "O5": -1.09}, "mean_basin_volumes_Å3": {"Cr": 7.6, "Nb": 9.9, "O": 13.9}}, "ground_state": {"method": "r²SCAN+U", "program": "our DFT code", "energy_above_hull_meV_per_atom": 39, "magnetic_order": "antiferromagnetic"}, "notes_on_the_results": {"notes": ["The remaining notes are on the crystal's structure and ground state.", "The crystal lies 39 meV per atom above another structure of this formula, one from Alexandria in space group C2/m too but with its atoms arranged differently."]}, "run_times": {"this_property": ["Our DFT code, r²SCAN+U single point with Bader charges (48 atoms, 72 k-points, spin-polarised): 3.0 min on 16 vCPUs (Intel Xeon)."]}}